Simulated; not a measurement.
{"formula": "U2Co3Ge", "space_group": "P6_3/mmc", "property": "plasma frequency and Fermi velocity", "method": {"name": "r²SCAN", "program": "The DFT code and BoltzTraP2 26.3.1", "known_error": "In our tests on 28 metals, its plasma frequencies missed the measured ones by 13% in the median and were mostly too high, most of all in the magnets Fe and FeSn, at 1.7 and 2.6 times the measured."}, "notes": ["BoltzTraP2 interpolated the bands from 650 irreducible k-points. The sums over the Fermi surface are at 300 K, without spin–orbit coupling. The plasma frequency is Drude's, unscreened. All electrons are taken to have one mean free path λ, which isn't calculated. Correlations that make electrons heavier are left out.", "In reality an actinide's 5f bands are much changed by spin–orbit coupling and by correlation, which are left out, so these figures are only a rough guide wherever those bands reach the Fermi level.", "These are the figures of the magnetic order that is given, and can change much with that order.", "The remaining notes are on the crystal's structure and ground state.", "A partly filled 5f shell has several states in r²SCAN, and a calculation can end in one that is up to 0.1 eV per atom above the lowest, with another gap and another ranking of the magnetic orders. In our tests, r²SCAN's volumes for metals with moments on uranium ran from 4% too small to 7% too large.", "DFT can miss strong correlation in the 5f bands of uranium, so the real states at the Fermi level may be quite different.", "r²SCAN can give a metal moments that are too large, or that the real one lacks, and can choose the wrong order."], "caution": "The crystal's structure or ground state is in some doubt; see the notes after the results.", "structure": {"cell": {"a": 5.196, "c": 7.469}, "sites": [["U", "4f", "1/3", "2/3", 0.0751], ["Co", "6h", 0.8289, 0.6578, 0.25], ["Ge", "2a", 0, 0, 0]], "relaxed_in": "r²SCAN", "starting_structure": "a calculated one from the Materials Project"}, "values": {"plasma_frequency_eV": 2.78, "rms_fermi_velocity_1e5_m_per_s": 2.18, "resistivity_times_mean_free_path_1e-16_ohm_m2": 16.6, "lowest_plasma_frequency_eV": 2.04, "highest_plasma_frequency_eV": 3.85, "resistivity_times_mean_free_path_along_best_axis_1e-16_ohm_m2": 10.6, "resistivity_times_mean_free_path_along_worst_axis_1e-16_ohm_m2": 23.4}, "ground_state": {"method": "r²SCAN", "program": "dft", "energy_above_hull_meV_per_atom": 0, "magnetic_order": "antiferromagnetic", "kind_of_order_is_decided_in_this_method": false}, "notes_on_the_results": {"notes": ["The plasma frequency is 2.04 eV in the ab plane and 3.85 along c, with a root mean square of 2.78. On their own k-mesh, these sums have 0.90 states per eV and atom at the Fermi level.", "The resistivity times λ is 23.4 × 10⁻¹⁶ Ω m² in the ab plane and 10.6 along c, with a harmonic mean of 16.6.", "The remaining notes are on the crystal's structure and ground state.", "The ground state's moments on uranium are the spins alone, without the orbital moments that spin–orbit coupling brings. The real moments on uranium, and their order, may be quite different, and in many such metals they vanish.", "The magnetic order is undecided, since the lowest states are too close to rank with confidence.", "Against the structure on which the magnetic orders were first compared, the lowest one's relaxation strains the crystal by up to 1.1% and shifts atoms by up to 0.08 Å."]}, "run_times": {"this_property": ["r²SCAN single point with band energies, 8 runs (12 atoms, 700 k-points, spin-polarised): from 2.1 min (bands at 48 k-points) to 4.3 min (bands at 320 k-points) on 16 vCPUs (AMD EPYC), summing to 25 min.", "BoltzTraP2, band interpolation and Boltzmann transport, 4 runs (12 atoms): from 4 s (14 bands, 48 irreducible k-points) to 8 s (16 bands, 650 irreducible k-points) on 4 vCPUs (Intel Xeon), summing to 21 s.", "Together these used 6.7 vCPU-hours."]}}